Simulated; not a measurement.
{"formula": "Ca2MgRh4As3", "space_group": "P-4m2", "property": "optical response and colour of a metal", "method": {"name": "r²SCAN", "program": "dft", "known_error": "In our tests on 21 metals, its reflectance near 633 nm missed the measured one by 4 percentage points in the median, but by 19 to 28 in copper, TiN and AuAl₂, and in an earlier test by 38 in VN."}, "notes": ["The spectrum is that of independent particles, without local fields or spin–orbit coupling. The free electrons' damping isn't calculated, but taken as 0.1 eV. The transitions between bands are smeared by 0.1 eV, and their lifetimes, which would smooth peaks and dips, are left out.", "A reflectance is a flat surface's at normal incidence, and the colour is that of its mirror reflection in daylight. They and ε are means over polarisations. The film is free-standing and has that mean ε, and the sunlight is AM1.5G. The sphere is far smaller than the wavelength, and a value for a range is a mean over photon energy.", "The lowest plasmon is taken as the first energy at which ε₁ rises through zero with an ε₂ under 2, or under 5 if that zero is sharp. The strongest peak of energy loss can lie far higher. Over 8 eV ε₁ often grazes zero, so the plasmon can be many eV wide, and another zero could have counted. Its energy hasn't been tested against measurement."], "values": {"unscreened_plasma_energy_of_free_electrons_eV": 3.33, "polarisation_of_plasmon_and_onset": "none, as they are those of the mean ε", "lowest_plasmon_eV": 15.69, "interband_onset_eV": null, "reflectance_percent": {"450 nm": 47, "550 nm": 57, "633 nm": 55, "650 nm": 56}, "permittivity_at_633_nm": {"ε1": -2.1, "ε2": 17}, "interband_ε2": {"0.5 eV": 54, "0.75 eV": 46, "1 eV": 37, "1.25 eV": 24, "1.5 eV": 20, "2 eV": 16, "3 eV": 9.0, "5 eV": 5.3}, "plasmonic_quality_−ε1/ε2_at_633_nm": 0.13, "colour_CIELAB": {"L*": 79, "a*": -4, "b*": 8, "C*": 9}, "sunlight_absorbed_by_an_opaque_piece_percent": 43, "daylight_through_a_10_nm_film_percent": 29, "width_of_hyperbolic_range_eV": 0.0, "absorption_of_a_small_sphere_in_water_um2_per_um3": {"400 to 700 nm": 22, "700 to 1350 nm": 5.6}, "mean_interband_ε2_from_800_to_2500_nm": 35}, "structure": {"cell": {"a": 4.091, "c": 10.648}, "sites": [["Ca", "2g", 0, 0.5, 0.2539], ["Mg", "1a", 0, 0, 0], ["Rh", "1c", 0.5, 0.5, 0.5], ["Rh", "1d", 0, 0, 0.5], ["Rh", "2g", 0, 0.5, 0.8554], ["As", "1b", 0.5, 0.5, 0], ["As", "2g", 0, 0.5, 0.6321]], "relaxed_in": "r²SCAN", "starting_structure": "a calculated one from the Alexandria database"}, "ground_state": {"method": "r²SCAN", "program": "dft", "energy_above_hull_meV_per_atom": 39, "magnetic_order": "none"}, "notes_on_the_results": {"notes": ["The mean ε₁ first rises through zero at 3.50 eV, but with an ε₂ of 6.8 that is too damped to count as a plasmon. The lowest zero that is sharp, or has little loss, is the plasmon at 15.69 eV.", "The mean ε₂ of the transitions between bands is already over 1 at 0.3 eV, the lowest energy that is looked at, so no onset is given. A clear window, in which it stays under 1 just above the plasmon, is looked for only where the plasmon lies under 5 eV.", "At 633 nm, by axis, ε is 1.7 + 18i across c and −9.6 + 14i along c. Depending on the polarisation, it reflects 50% across c and 65% along c, a contrast of 14 points by the unrounded values.", "The absorption of a small sphere of it in water has no strong, clear peak between 0.5 and 5 eV, but rises to 51 μm² per μm³ by 5 eV. The sphere's plasmon needs ε₁ near −3.5 and a small ε₂.", "From 1.11 eV to 2.13 eV, ε₁ is negative for one polarisation and positive for another, and that is the widest of several such stretches. But to count as hyperbolic it has to be larger in size than ε₂ in both, and no such range is 0.05 eV wide. Within that stretch it comes nearest at 1.64 eV, where ε is 4.7 + 19i across c and −14 + 21i along c."]}, "run_times": {"this_property": ["r²SCAN single point with independent-particle optics (10 atoms, 324 k-points, 162-point k-mesh for the optics, 157 bands, k·p interpolation between the k-points): 76 s on 4 vCPUs (AMD EPYC)."]}}